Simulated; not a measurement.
{"formula": "BaSc2Sb2", "space_group": "I4/mmm", "property": "Mössbauer parameters", "of": {"nucleus": "121Sb"}, "method": {"name": "r²SCAN+rVV10", "program": "dft", "known_error": "In our tests its isomer shifts missed 16 measured ones by 0.5 mm/s on average, and its quadrupole couplings missed 83 measured ones of various elements, three of them Sb's, by 10% in the median."}, "notes": ["The parameters are for atoms at rest. Velocities are for the γ ray of 37.13 keV. The coupling is eQVzz, for the ground level's tabulated quadrupole moment Q of −543 mb (Stone, IAEA, INDC(NDS)-0833, 2021).", "The hyperfine field rests on the calculated magnetic order, leaves out its orbital and dipolar parts, and isn't given as a value. At Sb in Pd₂MnSb it was 15% too large (Phys. Rev. C 13, OSTI 7362589).", "The isomer shift is against InSb, from the density at the nucleus by a straight line that is fitted to the measured shifts of 16 sites. In our tests that line put InSb itself at +0.47 mm/s, and not at zero. How well it ranks similar crystals hasn't been tested.", "Spin–orbit coupling is left out, which can move the gradients at and beside Sb. In our tests it moved some heavy elements' by next to nothing, and Bi's in Bi₂Se₃ by over half.", "The gradients are those of the magnetic state, whose order, uneven filling of the orbitals or slight distortion can give a site a gradient or an asymmetry that the structure's symmetry forbids.", "The remaining notes are on the crystal's structure and ground state.", "r²SCAN+rVV10 can give a metal moments that are too large, or that the real one lacks, and can choose the wrong order."], "caution": "The crystal's structure or ground state is in some doubt; see the notes after the results.", "structure": {"cell": {"a": 4.631, "c": 14.446}, "sites": [["Ba", "2a", 0, 0, 0], ["Sc", "4d", 0, 0.5, 0.25], ["Sb", "4e", 0, 0, 0.3726]], "relaxed_in": "r²SCAN+rVV10", "starting_structure": "a calculated one from the Alexandria database"}, "values": {"sites": {"Sb": {"isomer_shift_mm_per_s": 1.17, "quadrupole_coupling_mm_per_s": -3.53, "Vzz_1e21_V_per_m2": 8.06, "asymmetry": 0, "Vzz_axis": "along c", "contact_hyperfine_field_T": null}}}, "ground_state": {"method": "r²SCAN+rVV10", "program": "dft", "energy_above_hull_meV_per_atom": 67, "magnetic_order": "ferromagnetic", "kind_of_order_is_decided_in_this_method": false}, "notes_on_the_results": {"notes": ["At Sb the calculation gives a contact hyperfine field of −7.9 T, counted as positive along the crystal's net spin moment.", "By Löwdin's projections, Sb's valence shell holds 1.58 s and 4.05 p electrons, of which the p orbital along the axis of Vzz holds 1.29 electrons, and the two across it 1.38 each on average. These counts move charge from anions to cations, so they compare only between sites with like neighbours, and to about 0.03 electron. In our tests an imbalance of under 0.2 electron followed the gradient poorly. In a few test crystals an s electron was worth about −19 mm/s of shift, and a p electron +1.", "The remaining notes are on the crystal's structure and ground state.", "The magnetic order is undecided, since the lowest states are too close to rank with confidence."]}, "run_times": {"this_property": ["r²SCAN+rVV10 single point with electric field gradients, 2 runs (5 atoms, spin-polarised): 27 s (1,200 k-points) and 44 s (2,700 k-points) on 16 vCPUs.", "r²SCAN+rVV10 single point (5 atoms, 576 k-points, spin-polarised): 48 s on 4 vCPUs (AMD EPYC).", "Together these used 22 vCPU-minutes."]}}